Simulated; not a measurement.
{"formula": "RaPoI", "space_group": "Immm", "property": "relaxed structure and formation energy", "method": {"name": "r²SCAN+rVV10", "program": "our DFT code", "known_error": "On compounds with a large volume per atom in our tests, it missed measured formation enthalpies by 0.06 eV per atom and volumes by 1.7% on average."}, "notes": ["A learned potential took the relaxation's first steps, and DFT finished it. No distortion of lower symmetry was looked for, except any that an order of spins or orbitals brings, so the crystal may be unstable against one.", "The values with spin–orbit coupling rest on a further run, with no atom moved. All the others leave it out. In our tests on six compounds, our DFT code and VASP differed by 0.01 eV per atom on average in the coupling's effect on the formation energy.", "The hull is built from a list of measured and predicted phases of these elements, in the same method. Most of those were relaxed by a learned potential and then loosely by DFT, which in a few left the potential's cell as it was.", "Without spin–orbit coupling, which lowers free atoms of Tl, Pb, Bi and Po, the cohesive energy is too high.", "The density takes Po's mass number as 209.", "Rough estimates, from structures that learned potentials relaxed, put some other structures of this formula higher, and DFT didn't calculate them.", "Nearly all the compounds of Po and Ra from which the hull is built are copies of like elements' compounds, so a missing competing phase is likelier than usual.", "Polonium and radium have no stable isotopes, so this crystal is radioactive.", "Its two gaps alone don't show whether spin–orbit coupling has inverted the bands.", "Without spin–orbit coupling, the gap in r²SCAN+rVV10 of a compound of Pb, Bi or Po can be far wider than the real one, as it is in PbTe and Bi₂Te₃.", "With spin–orbit coupling a gap in r²SCAN+rVV10 is usually too narrow, unless the bands are inverted, so it needn't be nearer the real one than the gap without."], "caution": "Some of these results are doubtful; see the notes after them.", "values": {"formation_energy_eV_per_atom": -1.587, "energy_above_hull_meV_per_atom": 42, "cohesive_energy_eV_per_atom": 3.44, "band_gap_eV": 0.54, "gap_is_direct": false, "least_direct_gap_eV": 0.9, "density_g_per_cm3": 6.53, "volume_Å3_per_atom": 47.62, "magnetic_order": "none", "formation_energy_with_spin_orbit_eV_per_atom": -1.538, "band_gap_with_spin_orbit_eV": 0.15, "least_direct_gap_with_spin_orbit_eV": 0.55, "dimensions_of_bonding": 3, "is_polar": false, "nearest_neighbours_Å": {"Po–Po": 2.99, "Ra–I": 3.58}, "neighbours": {"Ra": "4 I (2 at 3.58 and 2 at 3.59 Å) and 4 Po at 3.74 Å", "Po": "1 Po at 2.99 Å and 4 Ra at 3.74 Å", "I": "4 Ra (2 at 3.58 and 2 at 3.59 Å)"}, "lowest_mixture_of_other_formulas": [{"formula": "RaI2", "space_group": "Pnma", "share_of_atoms": 0.5, "formation_energy_eV_per_atom": -2.064, "structure_is_by_analogy": true}, {"formula": "RaPo3", "space_group": "P4/mbm", "share_of_atoms": 0.333, "formation_energy_eV_per_atom": -0.913, "structure_is_by_analogy": true}, {"formula": "RaPo", "space_group": "Fm-3m", "share_of_atoms": 0.167, "formation_energy_eV_per_atom": -1.755, "structure_is_by_analogy": true}], "energy_above_that_mixture_meV_per_atom": 42}, "structure": {"cell": {"a": 5.067, "b": 6.747, "c": 16.717}, "sites": [["Ra", "4i", 0, 0, 0.3617], ["Po", "4g", 0, 0.2786, 0], ["I", "4j", 0.5, 0, 0.2095]], "relaxed_in": "r²SCAN+rVV10", "before_relaxation": {"source": "a guess, made by putting other elements into another crystal's structure, with its cell estimated from like compounds, by learned potentials and a fit to DFT's volumes", "space_group": "Immm", "cell": {"a": 5.197, "b": 6.76, "c": 17.087}, "sites": [["Ra", "4i", 0, 0, 0.3662], ["Po", "4g", 0, 0.2693, 0], ["I", "4j", 0.5, 0, 0.2059]]}}, "notes_on_the_results": {"notes": ["With a gap as narrow as this crystal's, r²SCAN+rVV10 can put the wrong valley lowest, as it does in Ge.", "Through its 4 I, Ra shares edges with 4 Ra, and corners with 4 Ra (Ra–I–Ra 90 to 141°). That count leaves out Po.", "The formation energy is relative to bcc Ra, simple cubic Po and solid I₂.", "The relaxed crystal is itself among the listed phases, one built by analogy with a form of BaTeI.", "No moments survive from a start with parallel spins.", "The band gap is indirect, from the zone-boundary point k = (0, 0, 1) to a point near k = (0, 0.5, 0). The least direct gap lies at a point near k = (0, 0.5, 0). Here k is in the reciprocal axes of the conventional cell."]}, "run_times": {"relaxation_and_ground_state": ["The learned potential PET-MAD, first guess at the structure, which DFT may not use (6 atoms): 8 s on 4 vCPUs (AMD EPYC).", "Our DFT code, r²SCAN+rVV10 single point, 2 runs (6 atoms): 13 s (48 k-points) and 28 s (36 k-points, spin-polarised) on 4 vCPUs (AMD EPYC).", "Our DFT code, r²SCAN+rVV10 relaxation (6 atoms, 72 k-points, 14 steps): 2.6 min on 4 vCPUs (AMD EPYC).", "Our DFT code, r²SCAN+rVV10 relaxation (6 atoms, 144 k-points, 2 steps): 21 s on 16 vCPUs (Intel Xeon).", "Our DFT code, r²SCAN+rVV10 single point with band energies (6 atoms, 72 k-points, bands at 78 k-points): 10 s on 16 vCPUs (AMD EPYC).", "Our DFT code, r²SCAN+rVV10 single point with band energies (6 atoms, 72 k-points, bands at 12 k-points): 15 s on 4 vCPUs (AMD EPYC).", "Our DFT code, r²SCAN+rVV10+SOC single point with band energies, 2 runs (6 atoms, 48 k-points): 2.4 min (with a search for the band edges over many further k-points) and 2.5 min (bands at 10 k-points) on 16 vCPUs.", "Together these used 1.7 vCPU-hours."]}}